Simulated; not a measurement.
{"formula": "Ti8AlSn2", "space_group": "C2/m", "property": "magnetic ground state among collinear orders", "method": {"name": "r²SCAN", "program": "dft", "known_error": "On metals with no moment on V to Ni or in an f shell in our tests, it told rightly whether a magnet has a net moment or is an antiferromagnet in 4 of 7, gave moments to 7 of 18 that have no magnetic order, and made weak magnets' moments several times too large. Its competing phases and elements may have used any of our builds. Put on one zero, their energies agreed within 0.13 meV per atom in nine of ten, but about one magnetic run in fifty ended in another state."}, "notes": ["The moments are spins alone, and a site's is that within a sphere whose radius is about 0.4 of its atom's shortest bond.", "A label such as Ti1 counts that element's sites, in the structure's order.", "The values with spin–orbit coupling rest on a further run, with no atom moved and the spins started along c. All the others leave it out.", "r²SCAN can give a metal moments that are too large, or that the real one lacks, and can choose the wrong order."], "caution": "Some of these results are doubtful; see the notes after them.", "structure": {"cell": {"a": 14.525, "b": 4.191, "c": 6.97, "beta": 112.14}, "sites": [["Ti", "4i", 0.0843, 0, 0.442], ["Ti", "4i", 0.1777, 0, 0.9145], ["Ti", "4i", 0.3625, 0, 0.8115], ["Ti", "4i", 0.4581, 0, 0.2392], ["Al", "2a", 0, 0, 0], ["Sn", "4i", 0.2854, 0, 0.3501]], "relaxed_in": "r²SCAN", "starting_structure": "a calculated one from the Alexandria database"}, "values": {"magnetic_order": "antiferromagnetic", "kind_of_order_is_decided_in_this_method": true, "net_moment_μB_per_formula_unit": 0.0, "site_moments_μB": {"Ti1": [0.42, -0.42], "Ti2": [0.73, -0.73], "Ti3": [0.6, -0.6], "Ti4": [0.1, -0.1]}, "with_spin_orbit": {"sizes_of_spin_moments_μB": {"Ti": {"from": 0.1, "to": 0.73}}}, "without_it_on_the_same_k_points": {"sizes_of_spin_moments_μB": {"Ti": {"from": 0.1, "to": 0.73}}}, "list_of_orders": [{"order": "the ground state's order (spins opposed in none of the Ti1–Ti1 pairs at 2.88 Å and all of the Ti1–Ti3 pairs at 2.96 Å)", "energy_meV_per_magnetic_atom": -2.2}, {"order": "spins opposed in none of the Ti1–Ti4 pairs at 2.79 Å, none of the Ti2–Ti4 pairs at 2.80 Å, all of the Ti3–Ti4 pairs at 2.80 Å, all of the Ti1–Ti1 pairs at 2.88 Å and all of the Ti1–Ti3 pairs at 2.96 Å", "energy_meV_per_magnetic_atom": -2.0}, {"order": "spins opposed in none of the Ti1–Ti4 pairs at 2.79 Å, all of the Ti2–Ti4 pairs at 2.80 Å, all of the Ti3–Ti4 pairs at 2.80 Å, all of the Ti1–Ti1 pairs at 2.88 Å and all of the Ti1–Ti3 pairs at 2.96 Å", "energy_meV_per_magnetic_atom": -1.9}, {"order": "spins opposed in none of the Ti1–Ti4 pairs at 2.79 Å, none of the Ti2–Ti4 pairs at 2.80 Å, all of the Ti3–Ti4 pairs at 2.80 Å, none of the Ti1–Ti1 pairs at 2.88 Å and all of the Ti1–Ti3 pairs at 2.96 Å", "energy_meV_per_magnetic_atom": 0}, {"order": "spins opposed in all of the Ti1–Ti4 pairs at 2.79 Å, none of the Ti2–Ti4 pairs at 2.80 Å, none of the Ti3–Ti4 pairs at 2.80 Å, all of the Ti1–Ti1 pairs at 2.88 Å and all of the Ti1–Ti3 pairs at 2.96 Å (0.3 μB on Ti)", "energy_meV_per_magnetic_atom": 15.1}]}, "ground_state": {"method": "r²SCAN", "program": "dft", "energy_above_hull_meV_per_atom": 64}, "notes_on_the_results": {"notes": ["By their coarse meshes of k-points, the list's energies can be several meV off.", "Spins are parallel out to 2.89 Å, and opposed in all of the Ti1–Ti3 pairs at 3.02 Å and in all of the Ti2–Ti3 pairs at 3.03 Å.", "This is the lowest state found from 44 collinear starts. The list's distances and energies, per magnetic atom, are from rougher runs with fewer k-points, on the structure relaxed from parallel spins. With the two compared states relaxed and with the full k-points, this state lies 6.3 meV per magnetic atom below the state that parallel spins led to. Some spins of a parallel start turned over by themselves, so there is no relaxed parallel state to compare with. The list leaves out further states, from +1.5 up. The atoms that count as magnetic here are 3/4 of the Ti."]}}